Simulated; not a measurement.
{"material": "amorphous Zn₄₁In₃₈Sn₂₁ oxide", "family": "amorphous oxide semiconductors", "design": {"base": "Zn", "second": "Sn", "second_percent": 21, "third": "In", "third_percent": 38, "fourth": null, "fourth_percent": 0}, "nominal_atomic_percent": {"In": 15.83, "O": 58.33, "Sn": 8.75, "Zn": 17.08}, "method": "The learned potential PET-MAD-S 1.6 cooled 6 melts of about 101 atoms (starting temperature 3400 to 3800 K) at 75 to 83 K/ps, with its pressure corrected to DFT's, to 45% of their starting temperature, and then to 300 K in a few ps. r²SCAN+rVV10 then relaxed each glass's atoms and volume at 0 K. Springs kept the hot anions from pairing. So fast a quench leaves more disorder than a real glass has, and the composition may really crystallise or unmix. VASP then calculated the cells in r²SCAN+rVV10 at one k-point, without spin. A cell counts as relaxed if no force is over 0.15 eV/Å. A learned potential proposes how the ions follow a strain or a field, and directions in which it slides are pinned. That can leave one cell's modulus a fifth too high. The moduli are Voigt's averages, an upper bound. Neighbours are counted within 1.32 times the cation's usual distance to its three nearest anions, and their means are over the cations. The mean bond length averages each kind of bond's median. The formation energy is from the elements' crystals and molecules, whose runs had their own cutoff and k-meshes, with no correction. The electrons' responses are plain r²SCAN's. ε∞ is from our DFT code, by perturbation theory on a 3×3×3 mesh, with the cells as VASP had relaxed them. The ions' part of κ is VASP's, with Born charges from a finite field at one k-point. The spectrum is VASP's, of independent electrons on a 3×3×3 mesh, with the empty bands raised by HSE06's shift. Tauc's line is fitted where α is 30,000 to 200,000 per cm, and no gap is given where it ends well below the cells' lowest transitions. The index is at 633 nm, from our DFT code's ε∞, with that spectrum's dispersion.", "check_against_measurements": {"summary": "Against measurements on dense films and bulk glasses of oxides and oxynitrides, this method's mean error, and its root-mean-square error in a change, were: density 1% low and 5% (45 cases); Young's modulus 18% low and 21% (29 cases); index 1% high and 3% (34 cases); dielectric constant κ 3% low and 37% (76 cases); Tauc gap 13% low and 23% (31 cases, and 1 with no value). Over amorphous materials of all sorts, they were 1% high and 2% for 50 bond lengths, and 1% high and 13% for 53 coordination numbers. No formation energy or thermal conductivity was compared. Those cases had ε∞ from VASP's finite field at one k-point, so the index and κ with our DFT code's ε∞ haven't been compared with measurements.", "properties": {"density": {"bar": "met", "least_change_taken_as_resolved": "12%"}, "Young's modulus": {"bar": "missed, with an error in a change of 21% (23% among films), against a bar of 11% and 64% for predicting no change", "least_change_taken_as_resolved": "26%"}, "refractive index": {"bar": "missed, with an error in a change of 4.1% among films, against a bar of 3.5% and 19% for predicting no change", "least_change_taken_as_resolved": "7%"}, "dielectric constant κ": {"bar": "missed, with an error in a change of 37% (45% among films), against a bar of 15% and 90% for predicting no change", "least_change_taken_as_resolved": "57%"}, "mean bond length": {"bar": "missed, with an error in a change of 2.7% among films, against a bar of 2% and 22% for predicting no change", "least_change_taken_as_resolved": "4%"}, "mean coordination number": {"bar": "missed, with an error in a change of 13% (15% among films), against a bar of 10% and 69% for predicting no change", "least_change_taken_as_resolved": "17%"}}}, "density_g_per_cm3": {"mean": 6.495, "standard_error": 0.035, "cells": 6}, "youngs_modulus_gpa": {"mean": 107.138, "standard_error": 5.119, "cells": 6}, "refractive_index": {"mean": 2.18, "standard_error": 0.015, "cells": 4}, "static_dielectric_constant": {"mean": 16.849, "standard_error": 1.913, "cells": 4}, "mean_coordination": {"mean": 5.163, "standard_error": 0.032, "cells": 6}, "mean_bond_length_angstrom": {"mean": 2.081, "standard_error": 0.002, "cells": 6}, "formation_energy_ev_per_atom": {"mean": -1.7, "standard_error": 0.009, "cells": 6}, "reuss_lower_bound_on_youngs_modulus_gpa": 87.307, "neighbours": {"In": {"O": {"number": 5.573, "median_distance_angstrom": 2.156}}, "O": {"In": {"number": 1.516, "median_distance_angstrom": 2.156}, "Sn": {"number": 0.87, "median_distance_angstrom": 2.06}, "Zn": {"number": 1.3, "median_distance_angstrom": 2.007}}, "Sn": {"O": {"number": 5.792, "median_distance_angstrom": 2.06}}, "Zn": {"O": {"number": 4.456, "median_distance_angstrom": 2.007}}}, "notes_on_the_results": {"remarks": ["HSE06's highest filled and lowest empty levels at Γ, which may be a defect's, lie 2.10, 2.29, 2.32, 2.12 eV apart in the cells. It puts the six levels on each side of the gap 1.17 eV further apart, on average, than r²SCAN does.", "No Tauc gap is given, since the fitted line ends below the cells' lowest transitions.", "The cells' own indices are 2.224, 2.160, 2.158, 2.177, and those cells' mean density is 6.486 g/cm³."]}, "run_times": ["r²SCAN response to a field in our DFT code, 4 runs (101 to 103 atoms): 29 to 45 s each on one H100."]}